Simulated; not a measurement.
{"formula": "Na2Ga2GeO6", "space_group": "C2/m", "property": "point defect", "of": {"defect": "Ga vacancy"}, "method": {"name": "r²SCAN supercell at one k-point, searched from several starting structures in PBEsol, corrected for its size, and set against HSE06's band edges", "program": "VASP 6.6.1, with our DFT code for the band edges and the permittivity, and pydefect 0.10.1 for the correction"}, "notes": ["Charges from +3 to −3 were calculated, in a supercell of 88 atoms whose images lie 10.1 Å apart. There, at one mean-value k-point, away from Γ, VASP relaxed 51 defect structures with PBEsol, and then, with r²SCAN, the best at each charge that the defect held. A relaxation stops, often at its first step in the second functional, once it is predicted to gain under 4 meV more in the first or 8 meV in the second, and that gain is counted. One that runs out of steps may have up to 50 meV left. The size correction (after Kumagai and Oba) uses a static permittivity of 5.2 to 11.1 by axis.", "Only the nearest neighbours are listed, so longer bonds may be left out.", "The remaining notes are on the crystal's structure and ground state.", "The gap in r²SCAN is typically 20 to 30% too narrow, by our tests."], "caution": "Some of these results are doubtful; see the notes after them.", "values": {"stable_charges": null, "transition_levels": null, "formation_energy_with_fermi_level_at_valence_band_top_eV": null, "formation_energy_with_fermi_level_in_mid_gap_eV": null}, "structure": {"cell": {"a": 5.074, "b": 8.725, "c": 5.719, "beta": 107.57}, "sites": [["Na", "4g", 0, 0.1696, 0], ["Ga", "4h", 0, 0.3344, 0.5], ["Ge", "2c", 0, 0, 0.5], ["O", "4i", 0.254, 0, 0.3145], ["O", "8j", 0.222, 0.1626, 0.6887]], "relaxed_in": "r²SCAN", "starting_structure": "a calculated one from the Alexandria database"}, "ground_state": {"method": "r²SCAN", "program": "our DFT code", "energy_above_hull_meV_per_atom": 12, "magnetic_order": "none"}, "notes_on_the_results": {"notes": ["The band edges are HSE06's, by our DFT code, 5.2 eV apart. Aligned by the mean electrostatic potential, HSE06's valence-band top lies 0.80 eV below r²SCAN's, and its conduction-band bottom 0.28 eV above r²SCAN's, whose gap is 4.07 eV with the supercell's settings. Unless it is said below, a deep level stays put while those edges move, so its depth changes by that edge's shift.", "The defect's levels aren't settled, since at a charge of −1 a run didn't finish or didn't settle.", "The study goes on without counting those runs of the defect, so none of the numbers below is settled. As the Fermi level rises through the gap, the defect's charge goes from +2 to +1, then −2, then −3. (+2/+1) lies 0.70 eV above the valence-band top and 4.45 eV below the conduction-band bottom. (+1/−2) isn't settled: at a charge of 0, a further hole may well be held like the one before it, but this method can't show by how much. The charge of +1 may not be stable at all, since the state at a charge of −1 may lie lower. (−2/−3) lies 3.21 eV above the valence-band top and 1.94 eV below the conduction-band bottom: its hole traps itself on a single O (one with 1 Ga, 1 Ge and 2 Na neighbours). That comes from the closed shell's own orbital, counted from the band edge, which avoids the self-interaction that spreads such a carrier. This level moves with that edge, so HSE06's shift is no part of its depth.", "At a charge of −3, its 6 nearest O (at first 1.99 to 2.02 Å away) move about 0.2 Å outwards. At a charge of +1, one O atom nearby moves 1.8 Å, into the empty site, and then has 2 O at 1.48 to 1.51 Å. At a charge of +2, with one unpaired electron and 89% of the atoms' spin on three O, one O atom nearby moves 1.8 Å, and then has 2 O at 1.36 Å. At a charge of −2 the defect has the trapped hole. 82% of its orbital is on one O, with 7% on another O nearby. The first O's bond to Ge, of 1.84 Å, lengthens by 0.11 Å, its bond to Ga, of 1.92 Å, lengthens by 0.14 Å, and its 2 bonds to Na, of 2.31 Å, lengthen by between 0.08 and 0.12 Å.", "Formation energy, not settled: 3.65 eV with the Fermi level in mid-gap (3.52 eV at the valence-band top and −3.44 eV at the conduction-band bottom), under the conditions of growth that favour the defect most, with a chemical potential, counted from the element at 0 K, of −3.59 eV for Ga, in equilibrium with O₂ gas at 1000 K and 1 bar, solid NaGaO₂ from the Materials Project, solid NaGaGeO₄ (structure by analogy) and solid Na₂GeO₃ from the Materials Project. Under the conditions that favour it least, it costs 2.65 eV more. Where the energy is below zero, the defect would form until it had moved the Fermi level. These energies put the crystal 12 meV per atom above its competing phases of other formulas, which is within the functional's error, so it is taken as level with them, which narrows the chemical potentials' range or fixes them.", "At a charge of −2 the defect can capture an electron from the conduction-band bottom, which frees 1.94 eV. Its luminescence isn't settled, since its levels aren't, so these numbers are only for information. The atoms then move, by 2.0 amu^½ Å in mass-weighted distance, and give 1.28 eV to phonons, so the emission peaks at 0.66 eV. Of that relaxation, 0.45 eV is the correction for the cell's size, mostly for the ions' polarisation beyond it. The motion and its forces are only those within the cell. By the forces that set off that motion, the phonons' mean energy is 58 meV, and so the Huang–Rhys factor is 22. That makes the band 0.64 eV wide at half its height in the cold, and 0.71 eV at 300 K. The two states' parabolas cross 0.08 eV up, which is the classical barrier to capture without light. Any error in HSE06's gap passes into these energies.", "At a charge of −1 at least one starting structure didn't settle, or rearranged the whole cell, and is left out. At a charge of −1 or above, the vacancy's holes can bond the anions around it in many ways. So further starting structures brought those anions together, or moved one towards the empty site. The most promising new structures, if any, were also relaxed in r²SCAN, and count where it finds them clearly lower. A still lower one isn't ruled out.", "These further numbers aren't settled. States at a charge of 0 and −1 aren't counted, since this method can't put a further, loosely held hole on the same footing as the trapped first one. If they are counted, then by r²SCAN's own states, at +3, +2, +1, 0, −1, −2 and −3, without the trapped one, the metastable (0/−1) lies 1.44 eV above the valence-band top, (+1/−1) lies 1.57 eV above the valence-band top and (−1/−2) lies 2.05 eV above the valence-band top."], "on_the_method": {"known_error": "This sort of defect wasn't checked systematically, but donors' levels deeper than 0.1 eV were 0.4 eV from measured ones on average, and anion vacancies' 0.6 eV; formation energies were 0.5 eV off for Schottky and Frenkel pairs, nearly all in halides, and a like calculation of neutral oxygen vacancies was 0.8 eV off."}}, "run_times": {"this_property": ["Our DFT code, r²SCAN single point (11 atoms, 84 k-points): 10 s on 4 vCPUs (Intel Xeon).", "Our DFT code, HSE06 single point with band energies (11 atoms, 45 k-points, bands at 3 k-points): 18 s on 16 vCPUs (AMD EPYC).", "Our DFT code, r²SCAN single point with band energies (11 atoms, 180 k-points, bands at 4 k-points): 20 s on 4 vCPUs (Intel Xeon).", "Our DFT code, r²SCAN DFPT Γ-point phonons, permittivity and Born charges with their ground state (11 atoms, 84 k-points, further k-points of its own for the field's response): 32 s on 16 vCPUs (Intel Xeon).", "pydefect, finite-size charge corrections, 63 runs: 2 to 5 s each on 4 vCPUs, summing to 2.9 min.", "Its runs, timed or not, include those on the perfect crystal, and any on an element, but not those behind its hull of competing phases."]}}